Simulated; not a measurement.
{"formula": "BaHgCdBr6", "space_group": "P312", "property": "relaxed structure and formation energy", "method": {"name": "r²SCAN+rVV10", "program": "dft"}, "notes": ["A learned potential took the relaxation's first steps, and DFT finished it. No distortion of lower symmetry was looked for, except any that an order of spins or orbitals brings, so the crystal may be unstable against one.", "The values with spin–orbit coupling rest on a further run, with no atom moved. All the others leave it out.", "The hull is built from a list of measured and predicted phases of these elements, in the same method. Most of those were relaxed by a learned potential and then loosely by DFT, which in a few left the potential's cell as it was.", "The formation energy is relative to bcc Ba, solid Hg, hcp Cd and solid Br₂.", "Our list of phases has no other structure of this formula, so none was compared.", "The gap of a halide in r²SCAN+rVV10 is typically 25 to 35% too narrow, by our tests."], "structure": {"cell": {"a": 7.17, "c": 6.877}, "sites": [["Ba", "1a", 0, 0, 0], ["Hg", "1d", "1/3", "2/3", 0.5], ["Cd", "1f", "2/3", "1/3", 0.5], ["Br", "6l", 0.3709, 0.0041, 0.265]], "relaxed_in": "r²SCAN+rVV10", "before_relaxation": {"source": "a calculated one from the Alexandria database", "space_group": "P312", "cell": {"a": 7.293, "c": 7.05}, "sites": [["Ba", "1a", 0, 0, 0], ["Hg", "1d", "1/3", "2/3", 0.5], ["Cd", "1f", "2/3", "1/3", 0.5], ["Br", "6l", 0.3689, 0.0044, 0.2687]]}}, "values": {"formation_energy_eV_per_atom": -1.309, "energy_above_hull_meV_per_atom": 73, "cohesive_energy_eV_per_atom": 2.77, "band_gap_eV": 2.64, "gap_is_direct": false, "least_direct_gap_eV": 2.79, "density_g_per_cm3": 5.04, "volume_Å3_per_atom": 34.02, "magnetic_order": "none", "formation_energy_with_spin_orbit_eV_per_atom": -1.303, "band_gap_with_spin_orbit_eV": 2.57, "least_direct_gap_with_spin_orbit_eV": 2.71, "dimensions_of_bonding": 3, "is_polar": false, "nearest_neighbours_Å": {"Cd–Br": 2.77, "Hg–Br": 2.81, "Ba–Br": 3.21}, "neighbours": {"Ba": "6 Br at 3.21 Å [BaBr₆ octahedron]", "Hg": "6 Br at 2.81 Å [HgBr₆ octahedron, angles 83 to 97°]", "Cd": "6 Br at 2.77 Å [CdBr₆ octahedron, angles 85 to 97°]", "Br": "1 Cd at 2.77 Å, 1 Hg at 2.81 Å (Cd–Br–Hg 96°) and 1 Ba at 3.21 Å"}, "lowest_mixture_of_other_formulas": [{"formula": "BaBr2", "space_group": "Pnma", "share_of_atoms": 0.333, "formation_energy_eV_per_atom": -2.556, "structure_is_from": "the Materials Project"}, {"formula": "CdBr2", "space_group": "P6_3mc", "share_of_atoms": 0.333, "formation_energy_eV_per_atom": -1.048, "structure_is_from": "the Materials Project"}, {"formula": "HgBr2", "space_group": "Cmc2_1", "share_of_atoms": 0.333, "formation_energy_eV_per_atom": -0.542, "structure_is_from": "the Materials Project"}], "energy_above_that_mixture_meV_per_atom": 73}, "notes_on_the_results": {"notes": ["Through its 6 Br, Ba shares corners with 6 Hg and 6 Cd. Through its 6 Br, Hg shares edges with 3 Cd, and corners with 6 Ba. Through its 6 Br, Cd shares edges with 3 Hg, and corners with 6 Ba.", "No moments survive from a start with parallel spins.", "The band gap is indirect, from a point near k = (0.67, −0.33, 0.11) to Γ. The least direct gap lies at Γ. Here k is in the reciprocal axes of the conventional cell."], "on_the_method": {"known_error": "On compounds with a large volume per atom in our tests, it missed measured formation enthalpies by 0.06 eV per atom and volumes by 1.7% on average. Its competing phases and elements may have used any of our builds. Put on one zero, their energies agreed within 0.13 meV per atom in nine of ten, but about one magnetic run in fifty ended in another state."}}, "run_times": {"relaxation_and_ground_state": ["The learned potential PET-MAD, first guess at the structure, which DFT may not use (9 atoms): 18 s on 4 vCPUs (Intel Xeon).", "r²SCAN+rVV10 single point, 3 runs (9 atoms): from 18 s (3×3×3 k-mesh) to 24 s (4×4×4 k-mesh, spin-polarised) on 4 vCPUs (Intel Xeon), summing to 64 s.", "r²SCAN+rVV10 relaxation (9 atoms, 4×4×4 k-mesh, 6 steps): 50 s on 4 vCPUs (Intel Xeon).", "r²SCAN+rVV10 single point with band energies, 2 runs (9 atoms, 4×4×4 k-mesh): 27 s (bands at 15 k-points) and 36 s (bands at 35 k-points) on 4 vCPUs (Intel Xeon).", "r²SCAN+rVV10+SOC single point with band energies (9 atoms, 3×3×3 k-mesh, bands at 11 k-points): 6 s on 16 vCPUs (AMD EPYC).", "Together these used 15 vCPU-minutes."]}}